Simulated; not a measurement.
{"material": "amorphous SiO₂/largely crystalline HfO₂ with an oxide layer of 75% Mg and 25% Sc", "family": "dipole layers between amorphous silica and largely crystalline hafnia", "design": {"dopant": "Mg", "codopant": "Sc", "share": 25}, "added_cations_1e14_per_cm2": {"Mg": 5.44, "Sc": 1.81}, "method": "Learned potentials made this structure. NEP89 quenched the two films, and PET-MAD relaxed them, and then, with every mass set to 25 u, melted the middle of the stack at 5000 K, held it at 3200 K for 4.5 ps, cooled it to 1400 K in 9 ps and then to 100 K, and relaxed it. r²SCAN at 500 eV (PAW, Γ point, dipole correction) then relaxed it for up to 12 steps, towards 0.12 eV/Å. Atoms tagged 0 stayed where the potentials put them, and those tagged 2 moved as one body. The undoped stacks' and crystalline oxides' values were calculated beforehand in the DFT code, with the same PAW files. A threshold shift is the vacuum step of a blank, which is the same stack with a layer of HfO₂, less this stack's.", "check_against_measurements": "This method missed its check: for six elements, differences between mean shifts were 0.32 V off, where 0.25 was allowed and predicting no change gives 0.44. That supports a large change's direction, and not its size. The other quantities are unchecked. Measured with Sc alone, in other stacks: −0.05 V for a whole film of its oxide, with fixed charge taken out (Adachi et al., ECS Transactions 11(4), 157, 2007).", "limits": "There is no silicon channel, gate metal or fixed charge, and the layer was put at the interface by hand. The potentials have no explicit long-range electrostatics. PET-MAD's energies favour large dipoles more than r²SCAN's do, so it probably exaggerates differences between layers. The slab's free faces can set its gap. The melt's height is fixed by an assumed volume for each oxide, which the added thickness mostly repeats.", "note": "This is one small glass. Its step scatters from glass to glass by 0.6 to 1.2 V, depending on the layer, so only the mean of many is a prediction. A state's shares are as the DFT code divides it among the atoms, and another division would give other shares.", "zero_of_the_shifts": "The blank only adds HfO₂ to HfO₂, which should shift nothing, yet its vacuum step lies 0.26 ± 0.05 V from that of the stack with no layer, for an unknown cause. So the zero of these shifts is unsure by about that much, and those from the blank were mostly more negative than the measured ones.", "threshold_shift_of_all_cells_V": {"mean": -0.385, "standard_error": 0.079, "cells": 128, "mean_from_the_stack_with_no_layer": -0.121}, "r2SCAN": {"vacuum_step_hafnia_less_silica_eV": -1.431, "slab_gap_eV": 3.805, "highest_filled_state_shares": {"O": 0.95, "Si": 0.03, "Hf": 0.01, "Mg": 0.01, "Sc": 0.0}, "lowest_empty_state_shares": {"O": 0.39, "Si": 0.0, "Hf": 0.61, "Mg": 0.0, "Sc": 0.0}, "threshold_shift_V": -0.209, "largest_force_left_eV_per_angstrom": 0.083, "dopants": {"Mg": {"effective_coordination_number": 4.38, "oxygen_bond_angstrom": 2.024, "share_of_its_oxygens_on_Si": 0.52, "share_of_its_oxygens_on_Hf": 0.62}, "Sc": {"effective_coordination_number": 3.99, "oxygen_bond_angstrom": 2.002, "share_of_its_oxygens_on_Si": 0.56, "share_of_its_oxygens_on_Hf": 0.44}}, "Si_O_Si_bridges": 42, "oxygens_on_one_Si": 12, "O_O_bonds": 0}, "HSE06_on_that_structure": {"vacuum_step_hafnia_less_silica_eV": -1.548, "slab_gap_eV": 4.885}, "structure_from_the_learned_potentials": {"cell_angstrom": [10.5, 10.5, 28.0], "elements": "O O Si O Si O Si O O O O Si O Si O O Si O O O O O O Si O O O O Si O O O Si Si Si O O Si O O Si O Si O O Si Si O O Si O Si Si O Si Si O O O O O O O O O O O Si O O Si Si O O Hf Hf O O O Hf Hf O O O O Hf Hf O Hf O Hf Hf O O O O O O O Hf Hf O O O O O O O O O Hf Hf O O O Hf Hf O O Hf O Hf O O O O Hf O Hf Hf O Hf Hf O O O O O Hf O Hf O O O Mg Sc O Mg O Mg Mg O Mg Sc O O O O Mg O O", "tags": "00001100111011010101000000110000100001011011001110101111010001100100101011122122111212212221211121221111211112211212122221222111222112221212122111111111111111111", "positions_angstrom": [[2.664, 7.051, 7.553], [5.564, 3.476, 8.025], [6.219, 0.589, 7.054], [2.446, 10.055, 8.964], [5.084, 6.225, 13.776], [7.531, 9.939, 10.271], [6.163, 3.412, 6.524], [1.375, 8.033, 5.52], [7.776, 9.19, 12.857], [6.626, 6.515, 10.043], [0.031, 7.194, 12.462], [8.824, 4.387, 7.342], [4.992, 6.118, 12.113], [8.523, 2.898, 11.77], [7.292, 1.156, 8.166], [0.822, 5.832, 10.385], [5.41, 6.345, 6.031], [4.052, 7.101, 9.906], [6.736, 7.254, 5.721], [1.947, 8.621, 13.752], [0.376, 8.959, 7.772], [8.032, 5.595, 8.022], [9.531, 3.603, 8.582], [0.558, 3.048, 8.604], [3.46, 4.846, 8.603], [6.916, 9.828, 6.32], [7.065, 3.579, 12.171], [8.282, 1.958, 10.459], [0.179, 8.973, 6.173], [4.008, 6.889, 5.336], [3.392, 2.081, 8.625], [5.607, 4.732, 5.707], [0.586, 4.386, 11.107], [7.649, 8.38, 6.512], [3.836, 6.4, 8.48], [9.908, 4.815, 6.201], [5.872, 1.86, 6.057], [0.575, 7.82, 13.905], [5.21, 6.528, 7.629], [0.81, 8.564, 10.334], [8.297, 9.286, 14.396], [7.77, 8.082, 8.122], [5.367, 7.093, 10.863], [9.118, 7.098, 10.122], [9.162, 8.438, 5.874], [3.307, 0.58, 8.002], [7.905, 6.808, 9.102], [9.837, 8.792, 14.404], [9.504, 4.184, 11.416], [0.934, 4.253, 6.096], [4.713, 7.602, 14.498], [4.21, 3.451, 8.888], [8.285, 0.647, 9.494], [5.991, 0.528, 12.079], [0.758, 9.674, 9.152], [6.767, 9.701, 11.693], [0.987, 2.714, 5.474], [4.444, 3.43, 10.532], [1.383, 4.032, 7.625], [1.86, 5.415, 5.463], [4.829, 0.07, 7.75], [1.077, 3.163, 10.118], [9.87, 0.101, 9.434], [2.594, 0.757, 6.547], [7.766, 3.491, 6.542], [9.035, 2.228, 13.094], [0.278, 0.039, 5.667], [2.464, 6.873, 5.933], [5.659, 8.546, 11.442], [0.528, 1.597, 7.856], [0.066, 7.214, 10.837], [1.073, 1.298, 6.326], [5.046, 5.266, 16.901], [1.502, 4.346, 12.422], [8.874, 5.29, 18.565], [2.473, 8.72, 22.243], [1.002, 8.724, 20.849], [7.782, 10.073, 18.057], [8.973, 8.732, 20.642], [2.475, 1.719, 22.242], [8.958, 8.571, 18.504], [2.458, 10.268, 18.489], [9.943, 3.695, 15.237], [1.327, 10.472, 22.663], [4.257, 2.509, 16.614], [2.474, 5.217, 22.24], [10.39, 3.47, 21.127], [10.091, 0.083, 19.006], [7.727, 5.222, 22.227], [3.772, 6.969, 22.613], [5.137, 6.971, 21.137], [3.642, 1.607, 18.552], [3.771, 10.47, 22.618], [7.116, 3.194, 15.356], [4.737, 0.194, 15.246], [2.037, 3.33, 15.265], [8.974, 1.721, 20.645], [6.735, 1.544, 17.435], [1.006, 5.219, 20.844], [5.135, 10.471, 21.14], [3.803, 5.432, 18.601], [7.84, 6.938, 17.935], [9.843, 1.612, 16.876], [2.463, 7.016, 18.81], [3.719, 8.725, 20.657], [10.086, 3.415, 18.902], [8.001, 0.265, 15.046], [4.643, 3.457, 18.984], [2.246, 5.007, 17.285], [6.249, 8.722, 20.844], [5.138, 3.47, 21.137], [0.562, 3.487, 16.906], [10.49, 8.733, 17.175], [6.251, 1.719, 20.85], [10.217, 5.367, 17.13], [10.392, 6.971, 21.126], [3.807, 8.665, 18.449], [9.024, 6.974, 22.595], [6.581, 10.469, 22.662], [7.726, 8.722, 22.228], [8.977, 5.223, 20.642], [3.346, 1.724, 14.969], [1.327, 3.471, 22.664], [9.022, 10.474, 22.605], [3.723, 1.718, 20.656], [4.867, 0.028, 18.98], [0.932, 0.136, 17.278], [10.245, 6.946, 19.057], [7.729, 1.72, 22.233], [10.389, 10.474, 21.13], [3.771, 3.466, 22.613], [6.426, 10.223, 16.418], [8.59, 1.591, 18.484], [6.251, 5.222, 20.843], [6.582, 3.474, 22.658], [1.329, 6.968, 22.658], [5.255, 8.684, 17.024], [9.022, 3.472, 22.598], [1.108, 6.927, 17.283], [3.723, 5.217, 20.656], [6.133, 3.42, 16.986], [1.005, 1.722, 20.848], [6.583, 6.973, 22.656], [3.981, 2.463, 13.204], [3.448, 4.25, 12.324], [5.482, 2.336, 11.909], [2.624, 8.233, 16.686], [7.591, 4.348, 13.943], [2.009, 0.337, 15.539], [6.228, 7.058, 16.221], [3.46, 4.591, 15.805], [7.61, 3.732, 18.321], [8.838, 2.054, 15.003], [3.397, 8.99, 15.031], [1.813, 2.054, 17.812], [3.949, 5.098, 14.055], [4.98, 6.982, 19.067], [6.544, 5.879, 14.386], [0.797, 4.625, 14.216], [7.364, 8.516, 15.494], [0.807, 6.564, 14.962]]}, "structure_after_r2SCAN": {"cell_angstrom": [10.5, 10.5, 28.0], "elements": "O O Si O Si O Si O O O O Si O Si O O Si O O O O O O Si O O O O Si O O O Si Si Si O O Si O O Si O Si O O Si Si O O Si O Si Si O Si Si O O O O O O O O O O O Si O O Si Si O O Hf Hf O O O Hf Hf O O O O Hf Hf O Hf O Hf Hf O O O O O O O Hf Hf O O O O O O O O O Hf Hf O O O Hf Hf O O Hf O Hf O O O O Hf O Hf Hf O Hf Hf O O O O O Hf O Hf O O O Mg Sc O Mg O Mg Mg O Mg Sc O O O O Mg O O", "tags": "00001100111011010101000000110000100001011011001110101111010001100100101011122122111212212221211121221111211112211212122221222111222112221212122111111111111111111", "positions_angstrom": [[2.664, 7.051, 7.553], [5.564, 3.476, 8.025], [6.219, 0.589, 7.054], [2.446, 10.055, 8.964], [5.1, 6.29, 13.74], [7.53, 9.968, 10.259], [6.163, 3.412, 6.524], [1.375, 8.033, 5.52], [7.622, 9.11, 12.806], [6.594, 6.536, 10.007], [-0.02, 7.127, 12.393], [8.824, 4.387, 7.342], [5.086, 6.136, 12.079], [8.701, 2.751, 11.813], [7.292, 1.156, 8.166], [0.772, 5.813, 10.264], [5.41, 6.345, 6.031], [4.005, 7.083, 9.915], [6.736, 7.254, 5.721], [1.858, 8.704, 13.541], [0.376, 8.959, 7.772], [8.032, 5.595, 8.022], [9.531, 3.603, 8.582], [0.558, 3.048, 8.604], [3.46, 4.846, 8.603], [6.916, 9.828, 6.32], [7.32, 3.472, 12.379], [8.271, 2.01, 10.412], [0.179, 8.973, 6.173], [4.008, 6.889, 5.336], [3.392, 2.081, 8.625], [5.607, 4.732, 5.707], [0.666, 4.388, 11.05], [7.649, 8.38, 6.512], [3.836, 6.4, 8.48], [9.908, 4.815, 6.201], [5.872, 1.86, 6.057], [0.497, 7.913, 13.761], [5.21, 6.528, 7.629], [0.795, 8.545, 10.312], [8.2, 9.325, 14.304], [7.77, 8.082, 8.122], [5.348, 7.131, 10.824], [9.079, 7.088, 10.114], [9.162, 8.438, 5.874], [3.307, 0.58, 8.002], [7.883, 6.806, 9.086], [9.755, 8.879, 14.238], [9.653, 4.092, 11.546], [0.934, 4.253, 6.096], [4.656, 7.708, 14.32], [4.21, 3.451, 8.888], [8.294, 0.67, 9.486], [5.976, 0.582, 12.05], [0.758, 9.677, 9.151], [6.698, 9.732, 11.632], [0.987, 2.714, 5.474], [4.546, 3.468, 10.51], [1.383, 4.032, 7.625], [1.86, 5.415, 5.463], [4.829, 0.07, 7.75], [1.124, 3.139, 10.095], [9.878, 0.112, 9.439], [2.594, 0.757, 6.547], [7.766, 3.491, 6.542], [9.322, 1.781, 12.877], [0.278, 0.039, 5.667], [2.464, 6.873, 5.933], [5.56, 8.626, 11.31], [0.528, 1.597, 7.856], [0.044, 7.189, 10.768], [1.073, 1.298, 6.326], [4.894, 5.36, 16.721], [1.648, 4.478, 12.302], [8.719, 5.387, 18.332], [2.288, 8.839, 21.995], [0.817, 8.842, 20.602], [7.626, 10.222, 17.886], [8.788, 8.85, 20.395], [2.289, 1.837, 21.995], [8.783, 8.678, 18.239], [2.285, 10.4, 18.248], [9.657, 3.916, 14.84], [1.142, 10.59, 22.416], [4.059, 2.67, 16.362], [2.288, 5.335, 21.993], [10.205, 3.588, 20.88], [9.934, 0.229, 18.752], [7.542, 5.34, 21.979], [3.586, 7.088, 22.365], [4.951, 7.089, 20.89], [3.46, 1.732, 18.311], [3.585, 10.588, 22.37], [7.01, 3.218, 15.162], [4.566, 0.314, 15.094], [1.803, 3.434, 15.037], [8.788, 1.839, 20.397], [6.509, 1.651, 17.269], [0.82, 5.338, 20.596], [4.949, 10.589, 20.892], [3.635, 5.542, 18.368], [7.651, 7.026, 17.768], [9.667, 1.769, 16.59], [2.295, 7.132, 18.581], [3.534, 8.843, 20.409], [9.927, 3.532, 18.659], [7.824, 0.326, 14.868], [4.464, 3.564, 18.757], [2.058, 5.095, 17.085], [6.064, 8.84, 20.596], [4.952, 3.588, 20.889], [0.362, 3.598, 16.609], [10.332, 8.848, 16.952], [6.066, 1.837, 20.603], [10.026, 5.461, 16.863], [10.207, 7.089, 20.878], [3.632, 8.782, 18.211], [8.839, 7.092, 22.348], [6.396, 10.587, 22.414], [7.541, 8.84, 21.981], [8.792, 5.341, 20.394], [3.181, 1.812, 14.75], [1.141, 3.589, 22.416], [8.837, 10.592, 22.358], [3.538, 1.836, 20.409], [4.683, 0.151, 18.732], [0.775, 0.254, 17.036], [10.072, 7.054, 18.805], [7.543, 1.838, 21.985], [10.203, 10.592, 20.882], [3.586, 3.585, 22.365], [6.273, 10.341, 16.25], [8.423, 1.726, 18.244], [6.066, 5.34, 20.595], [6.397, 3.593, 22.41], [1.144, 7.086, 22.411], [5.111, 8.791, 16.823], [8.836, 3.591, 22.35], [0.952, 7.03, 17.053], [3.538, 5.335, 20.409], [5.979, 3.517, 16.73], [0.82, 1.84, 20.6], [6.398, 7.091, 22.409], [3.996, 2.545, 13.092], [3.563, 4.341, 12.215], [5.623, 2.426, 11.933], [2.47, 8.359, 16.468], [7.81, 4.569, 14.051], [1.833, 0.432, 15.304], [6.162, 7.148, 16.196], [3.292, 4.616, 15.643], [7.463, 3.836, 18.056], [8.732, 2.064, 14.705], [3.307, 9.075, 14.822], [1.63, 2.188, 17.552], [3.976, 5.151, 13.983], [4.806, 7.1, 18.827], [6.547, 5.991, 14.407], [0.669, 4.799, 13.95], [7.357, 8.588, 15.494], [0.742, 6.684, 14.844]]}, "run_times": ["melt and quench of 2 cells with the learned potential PET-MAD, 64 runs (161 atoms): 1,972 to 5,791 s each on 4 vCPUs (AMD EPYC, Intel Xeon).", "r²SCAN relaxation, 128 runs (161 atoms): 85 to 767 s each on 16 vCPUs (AMD EPYC, Intel Xeon).", "HSE06 single point, 4 runs (161 atoms): 411 to 1,130 s each on 16 vCPUs (AMD EPYC, Intel Xeon)."]}